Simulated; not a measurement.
{"formula": "BaInGaF6", "space_group": "P3m1", "property": "electronic permittivity and Born charges", "method": {"name": "HSE06 perturbation theory, with the ions held, on the structure from r²SCAN", "program": "dft", "known_error": "In our tests of HSE06 on 19 crystals without moments, the electronic permittivity was typically 2% from the measured one, and at worst 35% too low."}, "notes": ["The indices and the reflectance, at normal incidence, hold well below the gap and above the vibrations, and the polarisability is by Clausius and Mossotti's relation. A single permittivity is a mean over directions, and the single index and the reflectance follow from the mean electronic permittivity. The principal indices are listed lowest first, and the birefringence is their spread.", "Tensors have x along a and y in the plane of a and b, and a Born tensor is that of the atom at its site's listed position, with a row for each direction of the field. An element's sites are numbered in the structure's order.", "The structure's stability wasn't tested in HSE06.", "The remaining notes are on the crystal's structure and ground state.", "The gap of a halide in r²SCAN is typically 25 to 35% too narrow, by our tests."], "values": {"electronic_permittivity": 2.83, "refractive_index": 1.68, "principal_refractive_indices": [1.651, 1.696, 1.696], "birefringence": 0.045, "reflectance_below_the_gap": 0.065, "electronic_polarisability_Å3_per_formula_unit": 12.1, "electronic_permittivity_tensor": [[2.88, 0, 0], [0, 2.88, 0], [0, 0, 2.73]], "born_charges_e": [{"site": "Ba", "mean": 2.82, "tensor": [[2.81, 0, 0], [0, 2.81, 0], [0, 0, 2.83]]}, {"site": "In", "mean": 1.97, "tensor": [[2.05, 0, 0], [0, 2.05, 0], [0, 0, 1.83]]}, {"site": "Ga", "mean": 3.14, "tensor": [[3.39, 0, 0], [0, 3.39, 0], [0, 0, 2.66]]}, {"site": "F1", "mean": -1.31, "tensor": [[-1.37, 0.14, 0.09], [0.14, -1.21, -0.05], [0.06, -0.04, -1.36]]}, {"site": "F2", "mean": -1.33, "tensor": [[-1.34, -0.21, 0.26], [-0.21, -1.58, -0.15], [0.27, -0.16, -1.08]]}]}, "structure": {"cell": {"a": 5.736, "c": 4.709}, "sites": [["Ba", "1a", 0, 0, 0], ["In", "1b", "1/3", "2/3", 0.4682], ["Ga", "1c", "2/3", "1/3", 0.6732], ["F", "3d", 0.5093, 0.4907, 0.9032], ["F", "3d", 0.8302, 0.1698, 0.4653]], "relaxed_in": "r²SCAN", "starting_structure": "a calculated one from the Alexandria database"}, "ground_state": {"method": "r²SCAN", "program": "dft", "energy_above_hull_meV_per_atom": 43, "magnetic_order": "none"}, "run_times": {"this_property": ["HSE06 single point (9 atoms, 3×3×3 k-mesh): 13 s on 16 vCPUs (Intel Xeon).", "HSE06 DFPT permittivity and Born charges with their ground state (9 atoms, 3×3×3 k-mesh, further k-points of its own for the field's response): 44 s on 16 vCPUs (Intel Xeon).", "Together these used 15 vCPU-minutes."]}}